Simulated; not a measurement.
{"formula": "TiV5(PO4)6", "space_group": "P1", "property": "Bader charges", "method": {"name": "r²SCAN+U (U = 1.4 eV on Ti and 1 eV on V), with Bader's analysis of the density", "program": "our DFT code", "known_error": "In our tests on over 100 crystals, our DFT code's and VASP's mean charges of an element differed by 0.01 e in the median, and by about 0.3 e at most, in perchlorates, where our DFT code's match a calculation with all the electrons."}, "notes": ["Sites are numbered by element in the order of the structure's list, and are given only where an element's atoms differ by 0.05 e or more.", "A Bader charge is not an oxidation state: in a salt it's usually smaller, and in an alloy it also counts how the atoms share the space.", "Our own script averages the atoms' charges, and gives any maximum of the density on a bond between two like atoms of a non-metal or metalloid to those atoms.", "The remaining notes are on the crystal's structure and ground state.", "In our tests on oxides, the gap in r²SCAN with a U missed measured ones by 0.5 eV on average, and was about as often too wide as too narrow.", "r²SCAN+U can choose the wrong magnetic order, or give one to a crystal that really has none.", "With a U, an order of the d orbitals can distort a crystal far more than it really does."], "caution": "The crystal's structure or ground state is in some doubt; see the notes after the results.", "structure": {"cell": {"a": 8.39, "b": 8.443, "c": 8.474, "alpha": 60.68, "beta": 61.01, "gamma": 61.14}, "sites": [["Ti", "1a", 0, 0, 0], ["V", "1a", 0.1453, 0.1417, 0.1455], ["V", "1a", 0.2886, 0.2832, 0.2855], ["V", "1a", 0.5004, 0.5026, 0.504], ["V", "1a", 0.6455, 0.6431, 0.6444], ["V", "1a", 0.7887, 0.7827, 0.7872], ["P", "1a", 0.0998, 0.6845, 0.3944], ["P", "1a", 0.1892, 0.6001, 0.8952], ["P", "1a", 0.3958, 0.099, 0.6871], ["P", "1a", 0.6, 0.8901, 0.1881], ["P", "1a", 0.6878, 0.3923, 0.1012], ["P", "1a", 0.8929, 0.1866, 0.6006], ["O", "1a", 0.0361, 0.6427, 0.8216], ["O", "1a", 0.0519, 0.2028, 0.404], ["O", "1a", 0.0799, 0.8872, 0.2366], ["O", "1a", 0.1388, 0.7587, 0.9674], ["O", "1a", 0.1416, 0.5315, 0.325], ["O", "1a", 0.2047, 0.4011, 0.0522], ["O", "1a", 0.2362, 0.0772, 0.888], ["O", "1a", 0.2537, 0.6487, 0.4641], ["O", "1a", 0.3269, 0.1393, 0.5326], ["O", "1a", 0.3893, 0.5931, 0.7387], ["O", "1a", 0.4018, 0.0464, 0.207], ["O", "1a", 0.4597, 0.2558, 0.6534], ["O", "1a", 0.5345, 0.321, 0.1381], ["O", "1a", 0.5555, 0.8987, 0.7027], ["O", "1a", 0.5931, 0.7312, 0.3876], ["O", "1a", 0.6436, 0.8199, 0.0354], ["O", "1a", 0.6516, 0.4537, 0.2577], ["O", "1a", 0.703, 0.553, 0.9003], ["O", "1a", 0.7357, 0.3853, 0.5928], ["O", "1a", 0.7603, 0.9624, 0.1406], ["O", "1a", 0.8224, 0.0318, 0.6431], ["O", "1a", 0.89, 0.2338, 0.0773], ["O", "1a", 0.8967, 0.6995, 0.553], ["O", "1a", 0.9654, 0.1361, 0.7605]], "relaxed_in": "r²SCAN+U (U = 1.4 eV on Ti and 1 eV on V)", "starting_structure": "a calculated one from the Materials Project"}, "values": {"mean_charges_e": {"Ti": 2.47, "V": 1.98, "P": 3.91, "O": -1.49}, "charges_of_unlike_sites_e": {"V1": 1.73, "V2": 2.08, "V3": 2.07, "V4": 1.91, "V5": 2.1, "O1": -1.49, "O2": -1.51, "O3": -1.49, "O4": -1.45, "O5": -1.52, "O6": -1.51, "O7": -1.49, "O8": -1.49, "O9": -1.51, "O10": -1.5, "O11": -1.52, "O12": -1.5, "O13": -1.49, "O14": -1.49, "O15": -1.5, "O16": -1.51, "O17": -1.52, "O18": -1.49, "O19": -1.5, "O20": -1.44, "O21": -1.5, "O22": -1.49, "O23": -1.47, "O24": -1.44}, "mean_basin_volumes_Å3": {"Ti": 6.8, "V": 8.9, "P": 2.8, "O": 15.0}}, "ground_state": {"method": "r²SCAN+U", "program": "our DFT code", "energy_above_hull_meV_per_atom": 32, "magnetic_order": "antiferromagnetic", "kind_of_order_is_decided_in_this_method": false}, "notes_on_the_results": {"notes": ["The remaining notes are on the crystal's structure and ground state.", "The crystal's structure is within 0.1 Å of space group R3.", "The crystal's relaxation began in space group R3 with 36 atoms in the primitive cell, and didn't keep that symmetry.", "The magnetic order is undecided, since the lowest states are too close to rank with confidence."]}, "run_times": {"this_property": ["Our DFT code, r²SCAN+U single point with Bader charges (72 atoms, 108 k-points, spin-polarised): 11 min on 32 vCPUs (AMD EPYC)."]}}